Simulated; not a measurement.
{"formula": "Rb3YU2Te6", "space_group": "C2/m", "property": "Bader charges", "method": {"name": "r²SCAN+rVV10, with Bader's analysis of the density", "program": "our DFT code", "known_error": "In our tests on over 100 crystals, our DFT code's and VASP's mean charges of an element differed by 0.01 e in the median, and by about 0.3 e at most, in perchlorates, where our DFT code's match a calculation with all the electrons."}, "notes": ["A Bader charge is not an oxidation state: in a salt it's usually smaller, and in an alloy it also counts how the atoms share the space.", "Our own script averages the atoms' charges, and gives any maximum of the density on a bond between two like atoms of a non-metal or metalloid to those atoms.", "The values leave out spin–orbit coupling.", "The remaining notes are on the crystal's structure and ground state.", "A partly filled 5f shell has several states in r²SCAN, and a calculation can end in one that is up to 0.1 eV per atom above the lowest, with another gap and another ranking of the magnetic orders.", "The ground state's moments on uranium are the spins alone, without the orbital moments that spin–orbit coupling brings. The real moments on uranium, and their order, may be quite different, or they may vanish.", "The ground state's two gaps alone don't show whether spin–orbit coupling has inverted the bands.", "With spin–orbit coupling a gap in r²SCAN+rVV10 is usually too narrow, unless the bands are inverted, so it needn't be nearer the real one than the gap without.", "r²SCAN+rVV10 can choose the wrong magnetic order, or give one to a crystal that really has none."], "caution": "The crystal's structure or ground state is in some doubt; see the notes after the results.", "values": {"mean_charges_e": {"Rb": 0.78, "Y": 1.88, "U": 1.73, "Te": -1.28}, "mean_basin_volumes_Å3": {"Rb": 29.9, "Y": 16.9, "U": 24.8, "Te": 50.7}}, "structure": {"cell": {"a": 7.936, "b": 13.744, "c": 8.845, "beta": 107.41}, "sites": [["Rb", "2a", 0, 0, 0], ["Rb", "4g", 0, 0.3312, 0], ["Y", "2d", 0, 0.5, 0.5], ["U", "4h", 0, 0.1664, 0.5], ["Te", "4i", 0.2429, 0, 0.7065], ["Te", "8j", 0.2315, 0.3369, 0.7056]], "relaxed_in": "r²SCAN+rVV10", "starting_structure": "a calculated one from the Alexandria database"}, "ground_state": {"method": "r²SCAN+rVV10", "program": "our DFT code", "energy_above_hull_meV_per_atom": 1, "magnetic_order": "ferromagnetic", "kind_of_order_is_decided_in_this_method": false}, "notes_on_the_results": {"notes": ["The remaining notes are on the crystal's structure and ground state.", "The magnetic order is undecided, since the lowest states are too close to rank with confidence.", "The gap depends on the order: in r²SCAN+rVV10 and on the same k-points, another state, with opposed spins and no net moment, has a gap that is 0.09 eV wider.", "The magnetic order is in doubt, since the runs that ranked the orders may have filled the orbitals differently.", "In r²SCAN+rVV10, a gap as narrow as this crystal's is often half the real one, or less."]}, "run_times": {"this_property": ["Our DFT code, r²SCAN+rVV10 single point with Bader charges (12 atoms, 100 k-points, spin-polarised): 8.0 min on 16 vCPUs (AMD EPYC)."]}}